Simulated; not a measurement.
{"formula": "La2Au4GaAl3", "space_group": "P-4m2", "property": "Bader charges", "method": {"name": "r²SCAN, with Bader's analysis of the density", "program": "our DFT code", "known_error": "In our tests on over 100 crystals, our DFT code's and VASP's mean charges of an element differed by 0.01 e in the median, and by about 0.3 e at most, in perchlorates, where our DFT code's match a calculation with all the electrons."}, "notes": ["Sites are numbered by element in the order of the structure's list, and are given only where an element's atoms differ by 0.05 e or more.", "A Bader charge is not an oxidation state: in a salt it's usually smaller, and in an alloy it also counts how the atoms share the space.", "Our own script averages the atoms' charges, and gives any maximum of the density on a bond between two like atoms of a non-metal or metalloid to those atoms.", "Electrons between the atoms, as in an electride, count as an atom's unless the density has a maximum there.", "The values leave out spin–orbit coupling."], "structure": {"cell": {"a": 4.463, "c": 10.442}, "sites": [["La", "2g", 0, 0.5, 0.2521], ["Au", "1a", 0, 0, 0], ["Au", "1b", 0.5, 0.5, 0], ["Au", "2g", 0, 0.5, 0.6306], ["Ga", "1c", 0.5, 0.5, 0.5], ["Al", "1d", 0, 0, 0.5], ["Al", "2g", 0, 0.5, 0.8727]], "relaxed_in": "r²SCAN", "starting_structure": "a calculated one from the Alexandria database"}, "values": {"mean_charges_e": {"La": 1.61, "Au": -2.06, "Ga": 0.26, "Al": 1.59}, "charges_of_unlike_sites_e": {"Au1": -1.82, "Au2": -1.83, "Au3": -2.3, "Al1": 1.52, "Al2": 1.62}, "mean_basin_volumes_Å3": {"La": 22.3, "Au": 30.0, "Ga": 16.1, "Al": 9.1}}, "ground_state": {"method": "r²SCAN", "program": "our DFT code", "energy_above_hull_meV_per_atom": 8, "magnetic_order": "none"}, "run_times": {"this_property": ["Our DFT code, r²SCAN single point with Bader charges (10 atoms, 432 k-points): 51 s on 4 vCPUs (AMD EPYC)."]}}